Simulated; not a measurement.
{"material": "amorphous Zr₀.₈Tm₀.₂O₁.₉ on GaN", "family": "amorphous insulators on GaN and silicon carbide", "design": {"channel": "GaN", "host": "Zr", "guest": "Tm", "share": 0.2, "nitrogen": 0}, "what": "one periodic stack of amorphous Zr₀.₈Tm₀.₂O₁.₉ and GaN(0001), with two interfaces", "formula": "Ga120Tm8Zr32H18N120O85", "method": "Quenched from the melt with the learned potential PET-MAD, and partly relaxed in r²SCAN (our DFT code) with the channel's inner planes held. The barriers use this stack's line-up, HSE06 edges for the channel, and dielectric-dependent PBE0 edges for the vibrating glass. The channel is two mirrored halves, whose backs are capped with hydrogen and face each other across a gap.", "check_against_measurements": {"summary": "Barriers for holes were compared with 18 photoemission values from three groups, mostly of simple oxides on GaN. A change of insulator within one group's values was 0.63 eV off, against 1.03 eV for predicting no change, but among the metal oxides alone it was hardly better than predicting no change. Barriers for electrons failed the same check (1.6 eV off, no better than no change), and oxynitrides, the interface's own dipole and the other properties are unchecked.", "properties": {"barrier for holes": {"bar": "missed, with an error in a change of 0.63 eV, where 0.5 was allowed and predicting no change gives 1.03", "least_change_taken_as_resolved": "0.65 eV"}}, "failed": {"barrier for electrons": "an error in a change of 1.63 eV, against a bar of 0.50 and 1.60 for predicting no change"}}, "known_limit": "Against 12 measured cases on GaN and SiC, ten of this method's conduction edges were within about 0.8 eV, as often high as low. MgO's was about 3 eV too low, and that of an oxide of Al and Ti 1.5 eV too high. So a change in the barrier for electrons between insulators was no better than predicting none. Where our DFT code holds a lanthanide's 4f shell in the core, it uses pslibrary's PAW files with an added f projector. That projector was set by agreement with VASP, so a repeat in VASP isn't wholly independent.", "caveats": ["The learned potential treated Tm as Lu. DFT has Tm with its 4f shell in the core, so the edges leave out any 4f levels.", "By our own rule, a cell is partly crystallised if its cations' strongest Bragg peak is over half a perfect crystal's. Glassy ones have 0.15 to 0.4 of it, and some lie between.", "The hybrid's gaps of these glasses can miss those of real films by about 2 eV either way. Silica's is 9.9 eV against a measured 8.9 (Afanas'ev and Stesmans, 2000), and MgO's barriers on GaN are 2.3 eV for holes and 0.1 for electrons, against a measured 1.2 and 2.8 (Supardan and colleagues, 2019)."], "against_photoemission": "This very pair wasn't compared. In the check's ZrO₂ on GaN, the insulator's conduction edge over the channel's valence edge is 0.32 eV below one group's measured value, and the barrier for holes is 0.75 eV above one group's measured value. This design may miss by another amount.", "quench_ps": 13.8, "partly_crystallised": false, "strongest_bragg_peak_of_the_cations": 0.373, "barriers_ev": {"electrons": 1.342, "holes": 1.106}, "r2scan_gap_at_one_k_point_ev": 2.377, "largest_force_left_ev_angstrom": 0.08, "structure_from_learned_potential": {"lattice_angstrom": [[9.567, 5.524, 0.0], [-9.567, 5.524, 0.0], [0.0, 0.0, 46.95]], "sites_fractional": [["Ga", 0.0006, 0.4955, 0.5982], ["Ga", 0.1634, 0.8275, 0.5992], ["Ga", 0.9985, 0.9951, 0.5978], ["Ga", 0.166, 0.3298, 0.5967], ["Ga", 0.3316, 0.6636, 0.5978], ["Ga", 0.3334, 0.1639, 0.5903], ["Ga", 0.4957, 0.4976, 0.5964], ["Ga", 0.6696, 0.8311, 0.5977], ["Ga", 0.4996, 0.9941, 0.5986], ["Ga", 0.669, 0.3292, 0.5973], ["Ga", 0.8312, 0.6619, 0.5975], ["Ga", 0.8343, 0.1648, 0.5983], ["N", 0.1648, 0.6632, 0.584], ["N", 0.3333, 0.9958, 0.5845], ["N", 0.1654, 0.1619, 0.5835], ["N", 0.3314, 0.498, 0.5831], ["N", 0.5003, 0.829, 0.5843], ["N", 0.5016, 0.3307, 0.5833], ["N", 0.6653, 0.6634, 0.5836], ["N", 0.8349, 0.9998, 0.5838], ["N", 0.6643, 0.1613, 0.5843], ["N", 0.8345, 0.4971, 0.5841], ["N", 0.9991, 0.8281, 0.5841], ["N", 0.9983, 0.3288, 0.5835], ["Ga", 0.1661, 0.6658, 0.5427], ["Ga", 0.3334, 0.9972, 0.5419], ["Ga", 0.1646, 0.166, 0.5415], ["Ga", 0.3331, 0.5004, 0.5421], ["Ga", 0.5002, 0.8323, 0.5427], ["Ga", 0.5021, 0.3347, 0.5414], ["Ga", 0.667, 0.667, 0.5423], ["Ga", 0.8333, 0.0003, 0.5425], ["Ga", 0.6665, 0.1657, 0.5427], ["Ga", 0.8343, 0.5002, 0.5425], ["Ga", 0.0001, 0.8324, 0.5427], ["Ga", 0.9991, 0.3328, 0.5424], ["N", 0.0, 0.5, 0.5287], ["N", 0.1667, 0.8333, 0.5287], ["N", 0.0, 0.0, 0.5287], ["N", 0.1667, 0.3333, 0.5287], ["N", 0.3333, 0.6667, 0.5287], ["N", 0.3333, 0.1667, 0.5287], ["N", 0.5, 0.5, 0.5287], ["N", 0.6667, 0.8333, 0.5287], ["N", 0.5, 0.0, 0.5287], ["N", 0.6667, 0.3333, 0.5287], ["N", 0.8333, 0.6667, 0.5287], ["N", 0.8333, 0.1667, 0.5287], ["Ga", 0.0, 0.5, 0.487], ["Ga", 0.1667, 0.8333, 0.487], ["Ga", 0.0, 0.0, 0.487], ["Ga", 0.1667, 0.3333, 0.487], ["Ga", 0.3333, 0.6667, 0.487], ["Ga", 0.3333, 0.1667, 0.487], ["Ga", 0.5, 0.5, 0.487], ["Ga", 0.6667, 0.8333, 0.487], ["Ga", 0.5, 0.0, 0.487], ["Ga", 0.6667, 0.3333, 0.487], ["Ga", 0.8333, 0.6667, 0.487], ["Ga", 0.8333, 0.1667, 0.487], ["N", 0.1667, 0.6667, 0.4733], ["N", 0.3333, 1.0, 0.4733], ["N", 0.1667, 0.1667, 0.4733], ["N", 0.3333, 0.5, 0.4733], ["N", 0.5, 0.8333, 0.4733], ["N", 0.5, 0.3333, 0.4733], ["N", 0.6667, 0.6667, 0.4733], ["N", 0.8333, 1.0, 0.4733], ["N", 0.6667, 0.1667, 0.4733], ["N", 0.8333, 0.5, 0.4733], ["N", 0.0, 0.8333, 0.4733], ["N", 1.0, 0.3333, 0.4733], ["Ga", 0.1667, 0.6667, 0.4317], ["Ga", 0.3333, 1.0, 0.4317], ["Ga", 0.1667, 0.1667, 0.4317], ["Ga", 0.3333, 0.5, 0.4317], ["Ga", 0.5, 0.8333, 0.4317], ["Ga", 0.5, 0.3333, 0.4317], ["Ga", 0.6667, 0.6667, 0.4317], ["Ga", 0.8333, 1.0, 0.4317], ["Ga", 0.6667, 0.1667, 0.4317], ["Ga", 0.8333, 0.5, 0.4317], ["Ga", 0.0, 0.8333, 0.4317], ["Ga", 1.0, 0.3333, 0.4317], ["N", 0.0, 0.5, 0.418], ["N", 0.1667, 0.8333, 0.418], ["N", 0.0, 0.0, 0.418], ["N", 0.1667, 0.3333, 0.418], ["N", 0.3333, 0.6667, 0.418], ["N", 0.3333, 0.1667, 0.418], ["N", 0.5, 0.5, 0.418], ["N", 0.6667, 0.8333, 0.418], ["N", 0.5, 0.0, 0.418], ["N", 0.6667, 0.3333, 0.418], ["N", 0.8333, 0.6667, 0.418], ["N", 0.8333, 0.1667, 0.418], ["Ga", 0.0, 0.5, 0.3763], ["Ga", 0.1667, 0.8333, 0.3763], ["Ga", 0.0, 0.0, 0.3763], ["Ga", 0.1667, 0.3333, 0.3763], ["Ga", 0.3333, 0.6667, 0.3763], ["Ga", 0.3333, 0.1667, 0.3763], ["Ga", 0.5, 0.5, 0.3763], ["Ga", 0.6667, 0.8333, 0.3763], ["Ga", 0.5, 0.0, 0.3763], ["Ga", 0.6667, 0.3333, 0.3763], ["Ga", 0.8333, 0.6667, 0.3763], ["Ga", 0.8333, 0.1667, 0.3763], ["N", 0.1667, 0.6667, 0.3627], ["N", 0.3333, 1.0, 0.3627], ["N", 0.1667, 0.1667, 0.3627], ["N", 0.3333, 0.5, 0.3627], ["N", 0.5, 0.8333, 0.3627], ["N", 0.5, 0.3333, 0.3627], ["N", 0.6667, 0.6667, 0.3627], ["N", 0.8333, 1.0, 0.3627], ["N", 0.6667, 0.1667, 0.3627], ["N", 0.8333, 0.5, 0.3627], ["N", 0.0, 0.8333, 0.3627], ["N", 1.0, 0.3333, 0.3627], ["H", 0.3333, 1.0, 0.341], ["H", 0.1667, 0.1667, 0.341], ["H", 0.3333, 0.5, 0.341], ["H", 0.5, 0.8333, 0.341], ["H", 0.6667, 0.6667, 0.341], ["H", 0.6667, 0.1667, 0.341], ["H", 0.8333, 0.5, 0.341], ["H", 0.0, 0.8333, 0.341], ["H", 1.0, 0.3333, 0.341], ["Ga", 0.0014, 0.4977, 0.0018], ["Ga", 0.157, 0.8269, 0.9994], ["Ga", 0.0031, 0.0076, 0.9998], ["Ga", 0.1685, 0.3376, 0.9974], ["Ga", 0.3343, 0.6731, 0.0005], ["Ga", 0.3401, 0.1746, 0.9994], ["Ga", 0.4975, 0.5084, 0.9992], ["Ga", 0.6728, 0.8397, 0.9997], ["Ga", 0.4961, 0.0002, 0.0006], ["Ga", 0.6728, 0.3321, 0.0029], ["Ga", 0.8208, 0.6567, 0.0012], ["Ga", 0.8302, 0.1658, 0.9999], ["N", 0.1666, 0.6679, 0.0145], ["N", 0.3261, 0.9994, 0.0125], ["N", 0.1732, 0.1734, 0.0131], ["N", 0.3316, 0.5036, 0.0133], ["N", 0.5043, 0.8373, 0.0133], ["N", 0.5061, 0.3426, 0.013], ["N", 0.6628, 0.6694, 0.0139], ["N", 0.836, 0.0035, 0.0142], ["N", 0.6639, 0.1626, 0.0151], ["N", 0.8351, 0.4999, 0.0155], ["N", 0.9915, 0.8314, 0.012], ["N", 0.0002, 0.3292, 0.0132], ["Ga", 0.167, 0.6671, 0.0556], ["Ga", 0.3321, 1.0, 0.0548], ["Ga", 0.1678, 0.1682, 0.0547], ["Ga", 0.3328, 0.5, 0.0549], ["Ga", 0.501, 0.8339, 0.0551], ["Ga", 0.5006, 0.335, 0.0551], ["Ga", 0.6658, 0.667, 0.0554], ["Ga", 0.8337, 0.0005, 0.0553], ["Ga", 0.6667, 0.1656, 0.056], ["Ga", 0.8339, 0.5002, 0.0563], ["Ga", 0.9991, 0.8335, 0.0546], ["Ga", 0.0004, 0.3321, 0.0549], ["N", 0.0, 0.5, 0.069], ["N", 0.1667, 0.8333, 0.069], ["N", 0.0, 0.0, 0.069], ["N", 0.1667, 0.3333, 0.069], ["N", 0.3333, 0.6667, 0.069], ["N", 0.3333, 0.1667, 0.069], ["N", 0.5, 0.5, 0.069], ["N", 0.6667, 0.8333, 0.069], ["N", 0.5, 0.0, 0.069], ["N", 0.6667, 0.3333, 0.069], ["N", 0.8333, 0.6667, 0.069], ["N", 0.8333, 0.1667, 0.069], ["Ga", 0.0, 0.5, 0.1106], ["Ga", 0.1667, 0.8333, 0.1106], ["Ga", 0.0, 0.0, 0.1106], ["Ga", 0.1667, 0.3333, 0.1106], ["Ga", 0.3333, 0.6667, 0.1106], ["Ga", 0.3333, 0.1667, 0.1106], ["Ga", 0.5, 0.5, 0.1106], ["Ga", 0.6667, 0.8333, 0.1106], ["Ga", 0.5, 0.0, 0.1106], ["Ga", 0.6667, 0.3333, 0.1106], ["Ga", 0.8333, 0.6667, 0.1106], ["Ga", 0.8333, 0.1667, 0.1106], ["N", 0.1667, 0.6667, 0.1243], ["N", 0.3333, 1.0, 0.1243], ["N", 0.1667, 0.1667, 0.1243], ["N", 0.3333, 0.5, 0.1243], ["N", 0.5, 0.8333, 0.1243], ["N", 0.5, 0.3333, 0.1243], ["N", 0.6667, 0.6667, 0.1243], ["N", 0.8333, 1.0, 0.1243], ["N", 0.6667, 0.1667, 0.1243], ["N", 0.8333, 0.5, 0.1243], ["N", 0.0, 0.8333, 0.1243], ["N", 1.0, 0.3333, 0.1243], ["Ga", 0.1667, 0.6667, 0.166], ["Ga", 0.3333, 1.0, 0.166], ["Ga", 0.1667, 0.1667, 0.166], ["Ga", 0.3333, 0.5, 0.166], ["Ga", 0.5, 0.8333, 0.166], ["Ga", 0.5, 0.3333, 0.166], ["Ga", 0.6667, 0.6667, 0.166], ["Ga", 0.8333, 1.0, 0.166], ["Ga", 0.6667, 0.1667, 0.166], ["Ga", 0.8333, 0.5, 0.166], ["Ga", 0.0, 0.8333, 0.166], ["Ga", 1.0, 0.3333, 0.166], ["N", 0.0, 0.5, 0.1796], ["N", 0.1667, 0.8333, 0.1796], ["N", 0.0, 0.0, 0.1796], ["N", 0.1667, 0.3333, 0.1796], ["N", 0.3333, 0.6667, 0.1796], ["N", 0.3333, 0.1667, 0.1796], ["N", 0.5, 0.5, 0.1796], ["N", 0.6667, 0.8333, 0.1796], ["N", 0.5, 0.0, 0.1796], ["N", 0.6667, 0.3333, 0.1796], ["N", 0.8333, 0.6667, 0.1796], ["N", 0.8333, 0.1667, 0.1796], ["Ga", 0.0, 0.5, 0.2213], ["Ga", 0.1667, 0.8333, 0.2213], ["Ga", 0.0, 0.0, 0.2213], ["Ga", 0.1667, 0.3333, 0.2213], ["Ga", 0.3333, 0.6667, 0.2213], ["Ga", 0.3333, 0.1667, 0.2213], ["Ga", 0.5, 0.5, 0.2213], ["Ga", 0.6667, 0.8333, 0.2213], ["Ga", 0.5, 0.0, 0.2213], ["Ga", 0.6667, 0.3333, 0.2213], ["Ga", 0.8333, 0.6667, 0.2213], ["Ga", 0.8333, 0.1667, 0.2213], ["N", 0.1667, 0.6667, 0.2349], ["N", 0.3333, 1.0, 0.2349], ["N", 0.1667, 0.1667, 0.2349], ["N", 0.3333, 0.5, 0.2349], ["N", 0.5, 0.8333, 0.2349], ["N", 0.5, 0.3333, 0.2349], ["N", 0.6667, 0.6667, 0.2349], ["N", 0.8333, 1.0, 0.2349], ["N", 0.6667, 0.1667, 0.2349], ["N", 0.8333, 0.5, 0.2349], ["N", 0.0, 0.8333, 0.2349], ["N", 1.0, 0.3333, 0.2349], ["H", 0.3333, 1.0, 0.2566], ["H", 0.1667, 0.1667, 0.2566], ["H", 0.3333, 0.5, 0.2566], ["H", 0.5, 0.8333, 0.2566], ["H", 0.6667, 0.6667, 0.2566], ["H", 0.6667, 0.1667, 0.2566], ["H", 0.8333, 0.5, 0.2566], ["H", 0.0, 0.8333, 0.2566], ["H", 1.0, 0.3333, 0.2566], ["Zr", 0.3137, 0.8178, 0.6644], ["O", 0.3258, 0.9756, 0.6927], ["O", 0.4745, 0.9981, 0.9614], ["O", 0.5596, 0.032, 0.7458], ["Zr", 0.168, 0.9689, 0.7175], ["O", 0.3354, 0.4889, 0.8094], ["O", 0.5851, 0.2601, 0.912], ["O", 0.2733, 0.4049, 0.7521], ["O", 0.1885, 0.1793, 0.7905], ["O", 0.4684, 0.2038, 0.8041], ["O", 0.2029, 0.6291, 0.9134], ["Tm", 0.5182, 0.1444, 0.7112], ["O", 0.3763, 0.226, 0.9604], ["O", 0.1214, 0.783, 0.9605], ["Zr", 0.6292, 0.1283, 0.9343], ["O", 0.644, 0.5184, 0.9106], ["Tm", 0.1809, 0.5137, 0.7236], ["O", 0.1489, 0.9494, 0.8141], ["Zr", 0.3381, 0.3259, 0.7173], ["O", 0.6587, 0.5832, 0.7864], ["O", 0.7859, 0.4607, 0.6865], ["O", 0.4309, 0.886, 0.8489], ["O", 0.9814, 0.9159, 0.8572], ["Tm", 0.4749, 0.5847, 0.7722], ["O", 0.825, 0.5704, 0.8445], ["Zr", 0.3478, 0.4171, 0.8619], ["O", 0.2739, 0.5634, 0.861], ["O", 0.2046, 0.6525, 0.6896], ["O", 0.4861, 0.9525, 0.9072], ["O", 0.0214, 0.062, 0.9622], ["Zr", 0.5906, 0.7355, 0.71], ["O", 0.6657, 0.2614, 0.8452], ["Zr", 0.0633, 0.0695, 0.8265], ["O", 0.0236, 0.9356, 0.7521], ["Zr", 0.0878, 0.5734, 0.8771], ["Zr", 0.3441, 0.6968, 0.8269], ["O", 0.199, 0.3683, 0.958], ["O", 0.9917, 0.9709, 0.6359], ["O", 0.0805, 0.7612, 0.8781], ["Zr", 0.6327, 0.4737, 0.658], ["O", 0.1856, 0.8289, 0.6373], ["O", 0.683, 0.3433, 0.6366], ["O", 0.9508, 0.1576, 0.8124], ["Zr", 0.1504, 0.3419, 0.7888], ["O", 0.7623, 0.5837, 0.963], ["O", 0.9385, 0.3765, 0.8666], ["Zr", 0.7033, 0.4928, 0.7223], ["O", 0.4901, 0.4733, 0.6346], ["O", 0.9607, 0.6861, 0.795], ["O", 0.6982, 0.8499, 0.6367], ["Zr", 0.3978, 0.8467, 0.7615], ["O", 0.794, 0.1361, 0.9609], ["Tm", 0.2042, 0.1954, 0.934], ["O", 0.9785, 0.4845, 0.9637], ["O", 0.1319, 0.6656, 0.8336], ["Zr", 0.5644, 0.3791, 0.9441], ["O", 0.7555, 0.8654, 0.903], ["Zr", 0.5221, 0.0716, 0.8278], ["Zr", 0.8612, 0.8295, 0.6613], ["Zr", 0.8576, 0.261, 0.8329], ["O", 0.8553, 0.8738, 0.807], ["O", 0.7203, 0.0401, 0.8506], ["O", 0.4998, 0.6899, 0.9111], ["O", 0.2209, 0.001, 0.9176], ["Zr", 0.6637, 0.9873, 0.6611], ["O", 0.0138, 0.3753, 0.6897], ["Zr", 0.2914, 0.0632, 0.7819], ["O", 0.1476, 0.1462, 0.7111], ["O", 0.2929, 0.4519, 0.6939], ["O", 0.5259, 0.4245, 0.8523], ["O", 0.5325, 0.5228, 0.7319], ["Zr", 0.6769, 0.6957, 0.9301], ["O", 0.0454, 0.4292, 0.7606], ["Zr", 0.8552, 0.7592, 0.77], ["O", 0.8052, 0.6503, 0.6371], ["Zr", 0.6011, 0.8933, 0.8845], ["O", 0.6678, 0.2998, 0.9637], ["O", 0.3413, 0.6934, 0.9615], ["O", 0.687, 0.154, 0.6862], ["O", 0.8683, 0.6306, 0.7414], ["O", 0.169, 0.3298, 0.6349], ["O", 0.2471, 0.6646, 0.7849], ["Tm", 0.7156, 0.4225, 0.8801], ["O", 0.9924, 0.8722, 0.6949], ["Tm", 0.3039, 0.8534, 0.9336], ["O", 0.8159, 0.3638, 0.7968], ["O", 0.5053, 0.8306, 0.6856], ["Tm", 0.9205, 0.0189, 0.7247], ["O", 0.6769, 0.3131, 0.7398], ["O", 0.0231, 0.0857, 0.9075], ["O", 0.4173, 0.6949, 0.7377], ["Zr", 0.0013, 0.7581, 0.8373], ["O", 0.7746, 0.9245, 0.6896], ["O", 0.1979, 0.2343, 0.8494], ["Zr", 0.1789, 0.4739, 0.6594], ["O", 0.3144, 0.3843, 0.9047], ["O", 0.6803, 0.6406, 0.6871], ["Tm", 0.6471, 0.4267, 0.8157], ["Zr", 0.9458, 0.6137, 0.9423], ["O", 0.312, 0.6543, 0.6371], ["O", 0.6732, 0.0812, 0.8009], ["Zr", 0.6952, 0.9021, 0.8181], ["Zr", 0.8566, 0.0249, 0.9347], ["O", 0.3841, 0.9465, 0.797], ["O", 0.9105, 0.5235, 0.9044], ["O", 0.901, 0.7744, 0.926], ["O", 0.5034, 0.331, 0.6935], ["O", 0.5736, 0.7611, 0.8469], ["Zr", 0.3213, 0.5492, 0.9331], ["O", 0.2475, 0.8914, 0.7501], ["O", 0.7176, 0.8481, 0.9607], ["O", 0.3518, 0.159, 0.7405], ["O", 0.8722, 0.1477, 0.7487], ["O", 0.0589, 0.4157, 0.8166], ["Zr", 0.7442, 0.1999, 0.7633], ["Zr", 0.0317, 0.549, 0.7919], ["O", 0.5166, 0.7874, 0.7933], ["O", 0.7484, 0.0876, 0.9079], ["O", 0.8118, 0.1637, 0.6376], ["O", 0.4949, 0.9652, 0.6378], ["Zr", 0.0382, 0.9103, 0.8991], ["Zr", 0.8448, 0.3347, 0.6658], ["O", 0.0012, 0.4669, 0.6373], ["O", 0.7293, 0.8135, 0.743], ["O", 0.4997, 0.5313, 0.9579]]}, "structure_after_r2scan": {"lattice_angstrom": [[9.567, 5.524, 0.0], [-9.567, 5.524, 0.0], [0.0, 0.0, 46.95]], "sites_fractional": [["Ga", 0.0007, 0.4963, 0.5983], ["Ga", 0.1633, 0.8282, 0.5992], ["Ga", 0.9983, 0.9957, 0.598], ["Ga", 0.1658, 0.3308, 0.597], ["Ga", 0.3317, 0.6644, 0.598], ["Ga", 0.3333, 0.1646, 0.5907], ["Ga", 0.4958, 0.4985, 0.5965], ["Ga", 0.6694, 0.8321, 0.5978], ["Ga", 0.4994, 0.9951, 0.5985], ["Ga", 0.6687, 0.3303, 0.5975], ["Ga", 0.8311, 0.6628, 0.5977], ["Ga", 0.8343, 0.1658, 0.5985], ["N", 0.165, 0.6639, 0.5841], ["N", 0.3332, 0.9965, 0.5844], ["N", 0.1654, 0.1628, 0.5837], ["N", 0.3312, 0.4988, 0.5832], ["N", 0.5003, 0.8298, 0.5844], ["N", 0.5016, 0.3315, 0.5834], ["N", 0.6655, 0.6645, 0.5837], ["N", 0.8348, 0.0007, 0.5839], ["N", 0.6645, 0.1625, 0.5844], ["N", 0.8345, 0.498, 0.5842], ["N", 0.9988, 0.8288, 0.5842], ["N", 0.9984, 0.3296, 0.5836], ["Ga", 0.1662, 0.6659, 0.5428], ["Ga", 0.3333, 0.9974, 0.542], ["Ga", 0.1645, 0.1662, 0.5417], ["Ga", 0.3329, 0.5005, 0.5422], ["Ga", 0.5001, 0.8324, 0.5428], ["Ga", 0.502, 0.3348, 0.5415], ["Ga", 0.6671, 0.6672, 0.5424], ["Ga", 0.8334, 0.0005, 0.5427], ["Ga", 0.6666, 0.1659, 0.5428], ["Ga", 0.8344, 0.5005, 0.5427], ["Ga", 0.9999, 0.8324, 0.5428], ["Ga", 0.9992, 0.3329, 0.5425], ["N", 0.0, 0.5, 0.5287], ["N", 0.1667, 0.8333, 0.5287], ["N", 0.0, 0.0, 0.5287], ["N", 0.1667, 0.3333, 0.5287], ["N", 0.3333, 0.6667, 0.5287], ["N", 0.3333, 0.1667, 0.5287], ["N", 0.5, 0.5, 0.5287], ["N", 0.6667, 0.8333, 0.5287], ["N", 0.5, 0.0, 0.5287], ["N", 0.6667, 0.3333, 0.5287], ["N", 0.8333, 0.6667, 0.5287], ["N", 0.8333, 0.1667, 0.5287], ["Ga", 0.0, 0.5, 0.487], ["Ga", 0.1667, 0.8333, 0.487], ["Ga", 0.0, 0.0, 0.487], ["Ga", 0.1667, 0.3333, 0.487], ["Ga", 0.3333, 0.6667, 0.487], ["Ga", 0.3333, 0.1667, 0.487], ["Ga", 0.5, 0.5, 0.487], ["Ga", 0.6667, 0.8333, 0.487], ["Ga", 0.5, 0.0, 0.487], ["Ga", 0.6667, 0.3333, 0.487], ["Ga", 0.8333, 0.6667, 0.487], ["Ga", 0.8333, 0.1667, 0.487], ["N", 0.1667, 0.6667, 0.4733], ["N", 0.3333, 1.0, 0.4733], ["N", 0.1667, 0.1667, 0.4733], ["N", 0.3333, 0.5, 0.4733], ["N", 0.5, 0.8333, 0.4733], ["N", 0.5, 0.3333, 0.4733], ["N", 0.6667, 0.6667, 0.4733], ["N", 0.8333, 1.0, 0.4733], ["N", 0.6667, 0.1667, 0.4733], ["N", 0.8333, 0.5, 0.4733], ["N", 0.0, 0.8333, 0.4733], ["N", 1.0, 0.3333, 0.4733], ["Ga", 0.1667, 0.6667, 0.4317], ["Ga", 0.3333, 1.0, 0.4317], ["Ga", 0.1667, 0.1667, 0.4317], ["Ga", 0.3333, 0.5, 0.4317], ["Ga", 0.5, 0.8333, 0.4317], ["Ga", 0.5, 0.3333, 0.4317], ["Ga", 0.6667, 0.6667, 0.4317], ["Ga", 0.8333, 1.0, 0.4317], ["Ga", 0.6667, 0.1667, 0.4317], ["Ga", 0.8333, 0.5, 0.4317], ["Ga", 0.0, 0.8333, 0.4317], ["Ga", 1.0, 0.3333, 0.4317], ["N", 0.0, 0.5, 0.418], ["N", 0.1667, 0.8333, 0.418], ["N", 0.0, 0.0, 0.418], ["N", 0.1667, 0.3333, 0.418], ["N", 0.3333, 0.6667, 0.418], ["N", 0.3333, 0.1667, 0.418], ["N", 0.5, 0.5, 0.418], ["N", 0.6667, 0.8333, 0.418], ["N", 0.5, 0.0, 0.418], ["N", 0.6667, 0.3333, 0.418], ["N", 0.8333, 0.6667, 0.418], ["N", 0.8333, 0.1667, 0.418], ["Ga", 0.0, 0.5, 0.3763], ["Ga", 0.1667, 0.8333, 0.3763], ["Ga", 0.0, 0.0, 0.3763], ["Ga", 0.1667, 0.3333, 0.3763], ["Ga", 0.3333, 0.6667, 0.3763], ["Ga", 0.3333, 0.1667, 0.3763], ["Ga", 0.5, 0.5, 0.3763], ["Ga", 0.6667, 0.8333, 0.3763], ["Ga", 0.5, 0.0, 0.3763], ["Ga", 0.6667, 0.3333, 0.3763], ["Ga", 0.8333, 0.6667, 0.3763], ["Ga", 0.8333, 0.1667, 0.3763], ["N", 0.1667, 0.6667, 0.3627], ["N", 0.3333, 1.0, 0.3627], ["N", 0.1667, 0.1667, 0.3627], ["N", 0.3333, 0.5, 0.3627], ["N", 0.5, 0.8333, 0.3627], ["N", 0.5, 0.3333, 0.3627], ["N", 0.6667, 0.6667, 0.3627], ["N", 0.8333, 1.0, 0.3627], ["N", 0.6667, 0.1667, 0.3627], ["N", 0.8333, 0.5, 0.3627], ["N", 0.0, 0.8333, 0.3627], ["N", 1.0, 0.3333, 0.3627], ["H", 0.3333, 1.0, 0.341], ["H", 0.1667, 0.1667, 0.341], ["H", 0.3333, 0.5, 0.341], ["H", 0.5, 0.8333, 0.341], ["H", 0.6667, 0.6667, 0.341], ["H", 0.6667, 0.1667, 0.341], ["H", 0.8333, 0.5, 0.341], ["H", 0.0, 0.8333, 0.341], ["H", 1.0, 0.3333, 0.341], ["Ga", 0.0015, 0.4995, 0.0016], ["Ga", 0.1581, 0.829, 0.9995], ["Ga", 0.004, 0.0099, 0.9998], ["Ga", 0.1692, 0.3395, 0.9974], ["Ga", 0.3347, 0.6743, 0.0003], ["Ga", 0.3407, 0.1764, 0.9993], ["Ga", 0.498, 0.51, 0.9991], ["Ga", 0.6737, 0.841, 0.9999], ["Ga", 0.4966, 0.0014, 0.0005], ["Ga", 0.6732, 0.3336, 0.003], ["Ga", 0.8217, 0.6587, 0.0013], ["Ga", 0.8304, 0.1669, 0.0], ["N", 0.1673, 0.6694, 0.0145], ["N", 0.3271, 0.0011, 0.0125], ["N", 0.1743, 0.1755, 0.0131], ["N", 0.3325, 0.5053, 0.0132], ["N", 0.5049, 0.8386, 0.0133], ["N", 0.5067, 0.3442, 0.0131], ["N", 0.6633, 0.6706, 0.014], ["N", 0.8367, 0.005, 0.0143], ["N", 0.6641, 0.1638, 0.0151], ["N", 0.8356, 0.5014, 0.0156], ["N", 0.9924, 0.8333, 0.0121], ["N", 0.0007, 0.3309, 0.0131], ["Ga", 0.167, 0.6671, 0.0555], ["Ga", 0.3321, 0.0002, 0.0547], ["Ga", 0.1681, 0.1686, 0.0547], ["Ga", 0.3328, 0.5002, 0.0548], ["Ga", 0.5011, 0.834, 0.055], ["Ga", 0.5006, 0.3353, 0.055], ["Ga", 0.6657, 0.667, 0.0554], ["Ga", 0.8338, 0.0007, 0.0553], ["Ga", 0.6666, 0.1656, 0.056], ["Ga", 0.834, 0.5004, 0.0563], ["Ga", 0.999, 0.8337, 0.0546], ["Ga", 0.0005, 0.3324, 0.0548], ["N", 0.0, 0.5, 0.069], ["N", 0.1667, 0.8333, 0.069], ["N", 0.0, 0.0, 0.069], ["N", 0.1667, 0.3333, 0.069], ["N", 0.3333, 0.6667, 0.069], ["N", 0.3333, 0.1667, 0.069], ["N", 0.5, 0.5, 0.069], ["N", 0.6667, 0.8333, 0.069], ["N", 0.5, 0.0, 0.069], ["N", 0.6667, 0.3333, 0.069], ["N", 0.8333, 0.6667, 0.069], ["N", 0.8333, 0.1667, 0.069], ["Ga", 0.0, 0.5, 0.1106], ["Ga", 0.1667, 0.8333, 0.1106], ["Ga", 0.0, 0.0, 0.1106], ["Ga", 0.1667, 0.3333, 0.1106], ["Ga", 0.3333, 0.6667, 0.1106], ["Ga", 0.3333, 0.1667, 0.1106], ["Ga", 0.5, 0.5, 0.1106], ["Ga", 0.6667, 0.8333, 0.1106], ["Ga", 0.5, 0.0, 0.1106], ["Ga", 0.6667, 0.3333, 0.1106], ["Ga", 0.8333, 0.6667, 0.1106], ["Ga", 0.8333, 0.1667, 0.1106], ["N", 0.1667, 0.6667, 0.1243], ["N", 0.3333, 1.0, 0.1243], ["N", 0.1667, 0.1667, 0.1243], ["N", 0.3333, 0.5, 0.1243], ["N", 0.5, 0.8333, 0.1243], ["N", 0.5, 0.3333, 0.1243], ["N", 0.6667, 0.6667, 0.1243], ["N", 0.8333, 1.0, 0.1243], ["N", 0.6667, 0.1667, 0.1243], ["N", 0.8333, 0.5, 0.1243], ["N", 0.0, 0.8333, 0.1243], ["N", 1.0, 0.3333, 0.1243], ["Ga", 0.1667, 0.6667, 0.166], ["Ga", 0.3333, 1.0, 0.166], ["Ga", 0.1667, 0.1667, 0.166], ["Ga", 0.3333, 0.5, 0.166], ["Ga", 0.5, 0.8333, 0.166], ["Ga", 0.5, 0.3333, 0.166], ["Ga", 0.6667, 0.6667, 0.166], ["Ga", 0.8333, 1.0, 0.166], ["Ga", 0.6667, 0.1667, 0.166], ["Ga", 0.8333, 0.5, 0.166], ["Ga", 0.0, 0.8333, 0.166], ["Ga", 1.0, 0.3333, 0.166], ["N", 0.0, 0.5, 0.1796], ["N", 0.1667, 0.8333, 0.1796], ["N", 0.0, 0.0, 0.1796], ["N", 0.1667, 0.3333, 0.1796], ["N", 0.3333, 0.6667, 0.1796], ["N", 0.3333, 0.1667, 0.1796], ["N", 0.5, 0.5, 0.1796], ["N", 0.6667, 0.8333, 0.1796], ["N", 0.5, 0.0, 0.1796], ["N", 0.6667, 0.3333, 0.1796], ["N", 0.8333, 0.6667, 0.1796], ["N", 0.8333, 0.1667, 0.1796], ["Ga", 0.0, 0.5, 0.2213], ["Ga", 0.1667, 0.8333, 0.2213], ["Ga", 0.0, 0.0, 0.2213], ["Ga", 0.1667, 0.3333, 0.2213], ["Ga", 0.3333, 0.6667, 0.2213], ["Ga", 0.3333, 0.1667, 0.2213], ["Ga", 0.5, 0.5, 0.2213], ["Ga", 0.6667, 0.8333, 0.2213], ["Ga", 0.5, 0.0, 0.2213], ["Ga", 0.6667, 0.3333, 0.2213], ["Ga", 0.8333, 0.6667, 0.2213], ["Ga", 0.8333, 0.1667, 0.2213], ["N", 0.1667, 0.6667, 0.2349], ["N", 0.3333, 1.0, 0.2349], ["N", 0.1667, 0.1667, 0.2349], ["N", 0.3333, 0.5, 0.2349], ["N", 0.5, 0.8333, 0.2349], ["N", 0.5, 0.3333, 0.2349], ["N", 0.6667, 0.6667, 0.2349], ["N", 0.8333, 1.0, 0.2349], ["N", 0.6667, 0.1667, 0.2349], ["N", 0.8333, 0.5, 0.2349], ["N", 0.0, 0.8333, 0.2349], ["N", 1.0, 0.3333, 0.2349], ["H", 0.3333, 1.0, 0.2566], ["H", 0.1667, 0.1667, 0.2566], ["H", 0.3333, 0.5, 0.2566], ["H", 0.5, 0.8333, 0.2566], ["H", 0.6667, 0.6667, 0.2566], ["H", 0.6667, 0.1667, 0.2566], ["H", 0.8333, 0.5, 0.2566], ["H", 0.0, 0.8333, 0.2566], ["H", 1.0, 0.3333, 0.2566], ["Zr", 0.3133, 0.8217, 0.6644], ["O", 0.3245, 0.98, 0.6922], ["O", 0.4736, 0.9992, 0.9615], ["O", 0.5569, 0.0382, 0.7463], ["Zr", 0.1671, 0.9737, 0.717], ["O", 0.3344, 0.4949, 0.8101], ["O", 0.5875, 0.2631, 0.9123], ["O", 0.2711, 0.4095, 0.7524], ["O", 0.188, 0.1852, 0.7905], ["O", 0.4646, 0.211, 0.8034], ["O", 0.2026, 0.6332, 0.9133], ["Tm", 0.5173, 0.1492, 0.7111], ["O", 0.3769, 0.2291, 0.9605], ["O", 0.1233, 0.7881, 0.9608], ["Zr", 0.6295, 0.13, 0.9345], ["O", 0.647, 0.5217, 0.9109], ["Tm", 0.1781, 0.517, 0.724], ["O", 0.1459, 0.9542, 0.8139], ["Zr", 0.3371, 0.3315, 0.7177], ["O", 0.6588, 0.5933, 0.7867], ["O", 0.7855, 0.4648, 0.6867], ["O", 0.4368, 0.8952, 0.8478], ["O", 0.9841, 0.9227, 0.8572], ["Tm", 0.4723, 0.591, 0.7724], ["O", 0.8251, 0.5765, 0.8446], ["Zr", 0.3474, 0.4226, 0.8611], ["O", 0.2729, 0.5695, 0.8611], ["O", 0.2044, 0.6568, 0.6895], ["O", 0.488, 0.9566, 0.907], ["O", 0.0229, 0.067, 0.9624], ["Zr", 0.5893, 0.7404, 0.7101], ["O", 0.6633, 0.2642, 0.8451], ["Zr", 0.0597, 0.0745, 0.8259], ["O", 0.025, 0.9434, 0.7524], ["Zr", 0.0858, 0.5778, 0.8771], ["Zr", 0.3415, 0.7025, 0.8269], ["O", 0.2013, 0.3728, 0.9581], ["O", 0.9912, 0.973, 0.6361], ["O", 0.0806, 0.7661, 0.8785], ["Zr", 0.6309, 0.4762, 0.6581], ["O", 0.1841, 0.8305, 0.6372], ["O", 0.6811, 0.3457, 0.6367], ["O", 0.955, 0.1702, 0.8108], ["Zr", 0.1483, 0.3477, 0.7896], ["O", 0.7642, 0.5864, 0.9633], ["O", 0.9299, 0.3815, 0.8667], ["Zr", 0.7025, 0.4985, 0.7222], ["O", 0.4889, 0.4753, 0.6346], ["O", 0.959, 0.6918, 0.7952], ["O", 0.6964, 0.8521, 0.6368], ["Zr", 0.3944, 0.8514, 0.7614], ["O", 0.7922, 0.1357, 0.9614], ["Tm", 0.2051, 0.2003, 0.9336], ["O", 0.9784, 0.489, 0.9636], ["O", 0.1325, 0.6737, 0.8338], ["Zr", 0.566, 0.3817, 0.9441], ["O", 0.7563, 0.8681, 0.9033], ["Zr", 0.5151, 0.0801, 0.827], ["Zr", 0.8594, 0.8318, 0.6612], ["Zr", 0.8553, 0.2635, 0.833], ["O", 0.8547, 0.8829, 0.807], ["O", 0.7351, 0.0443, 0.8511], ["O", 0.5007, 0.694, 0.9115], ["O", 0.2212, 0.0053, 0.9176], ["Zr", 0.6637, 0.9918, 0.6611], ["O", 0.0128, 0.3803, 0.6899], ["Zr", 0.2846, 0.0667, 0.7812], ["O", 0.1464, 0.1521, 0.7109], ["O", 0.2903, 0.4553, 0.694], ["O", 0.5255, 0.4275, 0.8523], ["O", 0.5307, 0.5274, 0.7321], ["Zr", 0.6764, 0.6978, 0.9301], ["O", 0.0427, 0.433, 0.7613], ["Zr", 0.8548, 0.7659, 0.7702], ["O", 0.8043, 0.6526, 0.6372], ["Zr", 0.6058, 0.8994, 0.8844], ["O", 0.6672, 0.3013, 0.964], ["O", 0.3414, 0.6951, 0.9615], ["O", 0.6866, 0.1585, 0.6861], ["O", 0.8661, 0.6365, 0.7416], ["O", 0.1681, 0.3322, 0.6352], ["O", 0.245, 0.6681, 0.7848], ["Tm", 0.7187, 0.4251, 0.8799], ["O", 0.9901, 0.877, 0.6949], ["Tm", 0.3044, 0.8557, 0.9331], ["O", 0.8139, 0.3697, 0.7971], ["O", 0.5048, 0.8359, 0.6857], ["Tm", 0.9204, 0.0251, 0.7245], ["O", 0.6756, 0.3192, 0.7399], ["O", 0.0228, 0.0896, 0.9076], ["O", 0.4171, 0.7008, 0.7378], ["Zr", 0.0009, 0.7639, 0.8373], ["O", 0.7729, 0.9281, 0.6895], ["O", 0.1943, 0.2406, 0.849], ["Zr", 0.1785, 0.4773, 0.6594], ["O", 0.3138, 0.3891, 0.9043], ["O", 0.6788, 0.6442, 0.6871], ["Tm", 0.648, 0.4337, 0.8153], ["Zr", 0.947, 0.6198, 0.9424], ["O", 0.3131, 0.6568, 0.6373], ["O", 0.6717, 0.0882, 0.802], ["Zr", 0.6909, 0.905, 0.8184], ["Zr", 0.8573, 0.0265, 0.935], ["O", 0.3796, 0.9532, 0.7964], ["O", 0.9124, 0.5304, 0.9048], ["O", 0.9028, 0.7808, 0.9264], ["O", 0.5034, 0.3366, 0.6937], ["O", 0.5731, 0.7649, 0.8473], ["Zr", 0.3208, 0.5523, 0.9326], ["O", 0.2441, 0.8944, 0.7494], ["O", 0.719, 0.8488, 0.9611], ["O", 0.3499, 0.1626, 0.7398], ["O", 0.8672, 0.1527, 0.7481], ["O", 0.0578, 0.4236, 0.8176], ["Zr", 0.7415, 0.2052, 0.7636], ["Zr", 0.0287, 0.5528, 0.7923], ["O", 0.5131, 0.7934, 0.7933], ["O", 0.7497, 0.0904, 0.9083], ["O", 0.8125, 0.1667, 0.6377], ["O", 0.4949, 0.9689, 0.6377], ["Zr", 0.0387, 0.9147, 0.8989], ["Zr", 0.8439, 0.3389, 0.6659], ["O", 0.0009, 0.4704, 0.6373], ["O", 0.7291, 0.8192, 0.7429], ["O", 0.5015, 0.5328, 0.958]]}, "definitions": "The barrier for holes is the channel's valence edge less the insulator's, and that for electrons is the insulator's conduction edge less the channel's. By our own rule, the glass's valence edge passes over one filled level for every 20 anions, which in oxides usually puts it 0.2 to 0.7 eV under the highest, and with nitrogen can put it further. Its conduction edge passes over up to as many empty levels that are spread over fewer than ten atoms.", "run_times": ["r²SCAN and HSE06 on the channel's crystal in our DFT code (4 atoms): 11 s on 16 vCPUs (Intel Xeon).", "melt, quench and vibrations of the glass with PET-MAD, 6 runs (87 atoms): 1,314 to 1,833 s each on 4 vCPUs (AMD EPYC).", "r²SCAN relaxation of the glass in our DFT code, 6 runs (87 atoms): 133 to 498 s each on 16 vCPUs (AMD EPYC, Intel Xeon).", "levels of the glass in our DFT code, once with HSE06 and twice with dielectric-dependent PBE0, 6 runs (87 atoms): 138 to 390 s each on 16 vCPUs (AMD EPYC, Intel Xeon).", "melt and quench of the insulator on the channel with PET-MAD, 10 runs (293 atoms): 1,322 to 3,260 s each on 16 vCPUs (AMD EPYC).", "r²SCAN relaxation of the stack in our DFT code, 10 runs (383 atoms): 284 to 742 s each on 16 vCPUs (AMD EPYC, Intel Xeon)."]}